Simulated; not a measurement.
{"formula": "Fr5AmO6", "space_group": "C2/m", "property": "Bader charges", "method": {"name": "r²SCAN, with Bader's analysis of the density", "program": "our DFT code", "known_error": "In our tests on over 100 crystals, our DFT code's and VASP's mean charges of an element differed by 0.01 e in the median, and by about 0.3 e at most, in perchlorates, where our DFT code's match a calculation with all the electrons."}, "notes": ["Sites are numbered by element in the order of the structure's list, and are given only where an element's atoms differ by 0.05 e or more.", "A Bader charge is not an oxidation state: in a salt it's usually smaller, and in an alloy it also counts how the atoms share the space.", "Our own script averages the atoms' charges, and gives any maximum of the density on a bond between two like atoms of a non-metal or metalloid to those atoms.", "The values leave out spin–orbit coupling.", "The remaining notes are on the crystal's structure and ground state.", "Nearly all the compounds of Am and Fr from which the hull is built are copies of like elements' compounds, so a missing competing phase is likelier than usual.", "A partly filled 5f shell has several states in r²SCAN, and a calculation can end in one that is up to 0.1 eV per atom above the lowest, with another gap and another ranking of the magnetic orders. In our tests against measurement, r²SCAN bound trivalent americium too weakly, by about 0.8 eV for each Am atom, and tetravalent by 0.4. So it can make americium divalent where it really isn't.", "The ground state's moments on americium are the spins alone, without the orbital moments that spin–orbit coupling brings. In trivalent americium, the usual kind, the orbital moment cancels the spin, so americium may really have no moment.", "r²SCAN puts the filled 5f levels of americium too high and the empty ones too low, so the real gap may be much wider than r²SCAN's, as it was by 1.5 to 2 eV in our tests of three dioxides.", "r²SCAN can choose the wrong magnetic order, or give one to a crystal that really has none."], "caution": "The crystal's structure or ground state is in some doubt; see the notes after the results.", "structure": {"cell": {"a": 7.225, "b": 12.658, "c": 6.984, "beta": 109.22}, "sites": [["Fr", "2a", 0, 0, 0], ["Fr", "4g", 0, 0.3375, 0], ["Fr", "4h", 0, 0.1665, 0.5], ["Am", "2d", 0, 0.5, 0.5], ["O", "4i", 0.3317, 0, 0.6905], ["O", "8j", 0.1727, 0.3887, 0.6766]], "relaxed_in": "r²SCAN", "starting_structure": "a guess, made by putting other elements into another crystal's structure, with its cell estimated from like compounds, by learned potentials and a fit to DFT's volumes"}, "values": {"mean_charges_e": {"Fr": 0.84, "Am": 2.54, "O": -1.12}, "charges_of_unlike_sites_e": {"O1": -1.16, "O2": -1.1}, "mean_basin_volumes_Å3": {"Fr": 38.0, "Am": 13.3, "O": 16.4}}, "ground_state": {"method": "r²SCAN", "program": "our DFT code", "energy_above_hull_meV_per_atom": 0, "magnetic_order": "ferromagnetic", "kind_of_order_is_decided_in_this_method": false}, "notes_on_the_results": {"notes": ["The remaining notes are on the crystal's structure and ground state.", "The magnetic order is undecided, since the lowest states are too close to rank with confidence.", "The gap depends on the order: in r²SCAN and on the same k-points, another state, with opposed spins and no net moment, has a gap that is 0.08 eV wider.", "Spin–orbit coupling takes the ground state's largest spin moment from 2.49 to 0.22 μB."]}, "run_times": {"this_property": ["Our DFT code, r²SCAN single point with Bader charges (12 atoms, 120 k-points, spin-polarised): 66 s on 16 vCPUs (Intel Xeon)."]}}